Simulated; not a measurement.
{"formula": "CdInSnBr5", "space_group": "C2/c", "property": "Mössbauer parameters", "of": {"nucleus": "119Sn"}, "method": {"name": "r²SCAN+rVV10", "program": "dft", "known_error": "In our tests its isomer shifts missed 27 measured ones by 0.12 mm/s on average, and its splittings were typically a quarter off, and too large for tin(II)."}, "notes": ["The parameters are for atoms at rest. Velocities are for the γ ray of 23.87 keV. The splitting has the sign of eQVzz, for the excited level's tabulated quadrupole moment Q of −132 mb (Stone, IAEA, INDC(NDS)-0833, 2021).", "The isomer shift is against CaSnO₃ or SnO₂, from the density at the nucleus by a straight line that is fitted to the measured shifts of 27 sites. How well it ranks similar crystals hasn't been tested.", "Spin–orbit coupling is left out, which can move the gradients at and beside In and Sn. In our tests it moved some heavy elements' by next to nothing, and Bi's in Bi₂Se₃ by over half.", "The remaining notes are on the crystal's structure and ground state.", "The gap of a halide in r²SCAN+rVV10 is typically 25 to 35% too narrow, by our tests."], "structure": {"cell": {"a": 9.389, "b": 12.614, "c": 10.25, "beta": 112.35}, "sites": [["Cd", "4e", 0, 0.3239, 0.25], ["In", "4e", 0, 0.6505, 0.25], ["Sn", "4a", 0, 0, 0], ["Br", "4e", 0, 0.8954, 0.25], ["Br", "8f", 0.1385, 0.2096, 0.1217], ["Br", "8f", 0.1815, 0.4319, 0.468]], "relaxed_in": "r²SCAN+rVV10", "starting_structure": "a calculated one from the Alexandria database"}, "values": {"sites": {"Sn": {"isomer_shift_mm_per_s": 4.23, "quadrupole_splitting_mm_per_s": 0.5, "Vzz_1e21_V_per_m2": -5.99, "asymmetry": 0.08, "Vzz_axis": "towards a neighbouring Br"}}}, "ground_state": {"method": "r²SCAN+rVV10", "program": "dft", "energy_above_hull_meV_per_atom": 89, "magnetic_order": "none"}, "notes_on_the_results": {"notes": ["By Löwdin's projections, Sn's valence shell holds 1.96 s and 1.43 p electrons, of which the p orbital along the axis of Vzz holds 0.51 electrons, and the two across it 0.46 each on average. These counts move charge from anions to cations, so they compare only between sites with like neighbours, and to about 0.03 electron. In our tests an imbalance of under 0.2 electron followed the gradient poorly. In a few test crystals an s electron was worth about +3.6 mm/s of shift, and a p electron −0.4."]}, "run_times": {"this_property": ["r²SCAN+rVV10 single point with electric field gradients (16 atoms, 84 k-points): 18 s on 16 vCPUs (Intel Xeon).", "r²SCAN+rVV10 single point (16 atoms, 84 k-points): 21 s on 16 vCPUs (Intel Xeon).", "Together these used 10 vCPU-minutes."]}}